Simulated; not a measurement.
{"formula": "Cs4CaPu3O12", "space_group": "Im-3m", "property": "effective masses", "method": {"name": "r²SCAN without spin–orbit coupling or phonons, as the bare bands' conductivity masses, averaged over each edge's carriers at 300 K", "program": "The DFT code and BoltzTraP2 26.3.1", "known_error": "We have no test on magnets or on bands as narrow as its electrons', whose masses depend strongly on the functional, and whose real carriers often hop as small polarons."}, "notes": ["The distance to the next band is the least at one k-point, among the states within 0.1 eV of the edge.", "A density-of-states mass is that of one band with both spins which would hold as many carriers.", "The moments are held in their order, which a real crystal may have lost at 300 K. Another order, even of nearly the same energy, can halve or double a heavy mass.", "The calculated cell is nearly 4 copies of a smaller one. That folds the bands, so the next band can be the same one, brought from another wavevector.", "In reality an actinide's 5f bands are much changed by spin–orbit coupling and by correlation, which are left out, so the figures for any edge that is made of them are only a rough guide.", "The remaining notes are on the crystal's structure and ground state.", "A partly filled 5f shell has several states in r²SCAN, and a calculation can end in one that is up to 0.1 eV per atom above the lowest, with another gap and another ranking of the magnetic orders.", "r²SCAN puts the filled 5f levels of plutonium too high and the empty ones too low, so the real gap may be much wider than r²SCAN's, as it was by 1.5 to 2 eV in our tests of three dioxides.", "The ground state's two gaps alone don't show whether spin–orbit coupling has inverted the bands.", "With spin–orbit coupling a gap in r²SCAN is usually too narrow, unless the bands are inverted, so it needn't be nearer the real one than the gap without.", "r²SCAN can choose the wrong magnetic order, or give one to a crystal that really has none."], "caution": "Some of these results are doubtful; see the notes after them.", "structure": {"cell": {"a": 8.762}, "sites": [["Cs", "8c", 0.25, 0.25, 0.25], ["Ca", "2a", 0, 0, 0], ["Pu", "6b", 0, 0.5, 0.5], ["O", "12d", 0.25, 0, 0.5], ["O", "12e", 0.2815, 0, 0]], "relaxed_in": "r²SCAN", "starting_structure": "a calculated one from the Alexandria database"}, "values": {"electron_mass_mₑ": 3.4, "electron_density_of_states_mass_mₑ": 9.2, "effective_density_of_conduction_states_at_300_K_per_cm3": 7e+20, "distance_to_the_next_conduction_band_of_its_spin_eV": 0.0, "distance_to_the_conduction_bottom_of_the_other_spin_eV": 1.2, "hole_mass_mₑ": 1.4, "hole_density_of_states_mass_mₑ": 1.2, "effective_density_of_valence_states_at_300_K_per_cm3": 3.5e+19, "distance_to_the_next_valence_band_of_its_spin_eV": 0.26, "distance_to_the_valence_top_of_the_other_spin_eV": 1.07}, "ground_state": {"method": "r²SCAN", "program": "dft", "energy_above_hull_meV_per_atom": 43, "magnetic_order": "ferromagnetic"}, "notes_on_the_results": {"notes": ["Spin–orbit coupling, which is left out, takes much of r²SCAN's gap, so the real masses may be far from these, and even several times lighter.", "Three bands of one spin meet at the conduction bottom, to within 5 meV.", "The gap of these bands, 0.36 eV, is well under HSE06's, 1.87, so their edges may be other states than the real ones, or have other shapes.", "The remaining notes are on the crystal's structure and ground state.", "The ground state's moments on plutonium are the spins alone, without the orbital moments that spin–orbit coupling brings. The real moments on plutonium, and their order, may be quite different, or they may vanish."]}, "run_times": {"this_property": ["r²SCAN single point with band energies, 7 runs (20 atoms, 256 k-points, spin-polarised): from 30 s (bands at 1 k-point) to 2.4 min (bands at 320 k-points) on 16 vCPUs, summing to 6.5 min.", "BoltzTraP2, band interpolation and Boltzmann transport (20 atoms, 9 bands, 376 irreducible k-points): 10 s on 4 vCPUs (AMD EPYC).", "Together these used 1.7 vCPU-hours."]}}